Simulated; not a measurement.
{"formula": "Y5NiGa2", "space_group": "Pbam", "property": "relaxed structure and formation energy", "method": {"name": "r²SCAN", "program": "dft", "known_error": "On alloys and other crystals with few anions or none in our tests, it missed measured formation enthalpies by 0.05 eV per atom and volumes by 1.5% on average. Its competing phases and elements may have used any of our builds. Put on one zero, their energies agreed within 0.13 meV per atom in nine of ten, but about one magnetic run in fifty ended in another state."}, "notes": ["A learned potential took the relaxation's first steps, and DFT finished it. No distortion of lower symmetry was looked for, except any that an order of spins or orbitals brings, so the crystal may be unstable against one.", "The hull is built from a list of measured and predicted phases of these elements, in the same method. Most of those were relaxed by a learned potential and then loosely by DFT, which in a few left the potential's cell as it was.", "In our tests the cohesive energies of 22 transition metals missed by 0.4 eV per atom on average, and a compound carries its elements' errors in proportion.", "The states at the Fermi level are averaged over about 0.1 eV.", "A label such as Y1 counts that element's sites, in the structure's order.", "The formation energy is relative to hcp Y (ferromagnetic in r²SCAN, unlike the real metal; the moments lower that metal by about 40 meV per Y atom), ferromagnetic fcc Ni and α-Ga.", "Our list of phases has no other structure of this formula, so none was compared."], "values": {"formation_energy_eV_per_atom": -0.46, "energy_above_hull_meV_per_atom": 46, "cohesive_energy_eV_per_atom": 4.33, "band_gap_eV": 0.0, "states_at_fermi_level_per_eV_per_atom": 0.78, "unenhanced_sommerfeld_coefficient_mJ_per_K2_per_mol_of_atoms": 1.84, "density_g_per_cm3": 5.37, "volume_Å3_per_atom": 24.86, "magnetic_order": "none", "list_of_orders": [{"order": "parallel spins", "energy_meV_per_magnetic_atom": -0.6}, {"order": "no moments", "energy_meV_per_magnetic_atom": 0}], "dimensions_of_bonding": 3, "is_polar": false, "nearest_neighbours_Å": {"Y–Ni": 2.75, "Y–Ga": 3.06}, "neighbours": {"Y1": "4 Ga at 3.08 Å, 8 Y (4 at 3.38, 2 at 3.62 and 2 at 3.67 Å) and 2 Ni at 3.62 Å", "Y2": "1 Ni at 2.75 Å, 4 Ga (2 at 3.07 and 2 at 3.17 Å) and 8 Y at 3.62 to 3.75 Å", "Y3": "2 Ni at 2.79 Å, 3 Ga (1 at 3.06, 1 at 3.18 and 1 at 3.44 Å) and 7 Y (1 at 3.27, 2 at 3.38 and 4 at 3.63 Å)", "Ni": "8 Y (2 at 2.75, 4 at 2.79 and 2 at 3.62 Å)", "Ga": "9 Y at 3.06 to 3.44 Å"}, "lowest_mixture_of_other_formulas": [{"formula": "Y3Ga2", "space_group": "I4/mcm", "share_of_atoms": 0.625, "formation_energy_eV_per_atom": -0.653, "structure_is_from": "the Materials Project"}, {"formula": "Y3Ni", "space_group": "Pnma", "share_of_atoms": 0.25, "formation_energy_eV_per_atom": -0.206, "structure_is_from": "the Materials Project"}, {"formula": "YNi", "space_group": "Pnma", "share_of_atoms": 0.125, "formation_energy_eV_per_atom": -0.374, "structure_is_from": "the Materials Project"}], "energy_above_that_mixture_meV_per_atom": 46}, "structure": {"cell": {"a": 7.235, "b": 12.132, "c": 4.531}, "sites": [["Y", "2a", 0, 0, 0], ["Y", "4g", 0.1441, 0.29, 0], ["Y", "4h", 0.1815, 0.5803, 0.5], ["Ni", "2c", 0, 0.5, 0], ["Ga", "4h", 0.0795, 0.835, 0.5]], "relaxed_in": "r²SCAN", "before_relaxation": {"source": "a guess, made by putting other elements into a known structure and scaling its cell", "space_group": "Pbam", "cell": {"a": 7.45, "b": 11.798, "c": 4.593}, "sites": [["Y", "2a", 0, 0, 0], ["Y", "4g", 0.1392, 0.2944, 0], ["Y", "4h", 0.1794, 0.5789, 0.5], ["Ni", "2c", 0, 0.5, 0], ["Ga", "4h", 0.0804, 0.8369, 0.5]]}}, "notes_on_the_results": {"notes": ["This is the lowest state found from eight collinear starts. The list's distances and energies, per magnetic atom, are from rougher runs with fewer k-points, on the structure relaxed from parallel spins. With the two compared states relaxed and with the full k-points, the lowest of them loses its moments. The atoms that count as magnetic here are 2/5 of the Y and all of the Ni."]}, "run_times": {"relaxation_and_ground_state": ["The learned potential PET-OMat, first guess at the structure, which DFT may not use (16 atoms): 10 s on 4 vCPUs (AMD EPYC).", "r²SCAN single point, 2 runs (16 atoms): 21 s (96 k-points, light settings) and 99 s (30 k-points, spin-polarised) on 4 vCPUs (Intel Xeon).", "r²SCAN single point, 11 runs: from 17 s (16 atoms, 210 k-points) to 2.6 min (32 atoms, 48 k-points, spin-polarised, light settings) on 16 vCPUs, summing to 12 min.", "r²SCAN relaxation (16 atoms, 96 k-points, 6 steps): 14 s on 16 vCPUs (AMD EPYC).", "r²SCAN single point with band energies (16 atoms, 126 k-points, bands at 126 k-points): 33 s on 16 vCPUs (Intel Xeon).", "Together these used 3.5 vCPU-hours."]}}